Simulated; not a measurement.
{"series": "A molecule breaks one of a surface atom's bonds (the proton's relay: H₂O; the surface: Si₀.₅Ge₀.₅(100), with OH on each dimer's Si and H on its Ge, on alternate sides of the row; the site: 6; the bond: to *GeH (a dimer bond); the atom's end groups: (OH); the atom's bonds to the solid: 3)", "what_changes": "the etchant", "about": "These values are gathered from the members' own records, and the series may have further members that aren't given here. A pair of members is compared in the methods that have both. The methods disagree on it if two put it in opposite orders, each by more than any stated margin, and it's otherwise too close to tell if one is within that margin. Signs are counted likewise. A percentage is null where the mean size is within the margin. Agreement between methods doesn't show that they're right.", "quantities": [{"quantity": "the barrier from the lowest earlier minimum on the surface to the saddle, in eV", "methods_and_checks": ["Plane-wave PAW DFT on slabs in VASP 6.6.1, with no zero-point terms. A learned potential proposed the structures, r²SCAN+rVV10 converged them, and any other method is a single point on those. Where 17 saddles from the same search were set against experiments, mostly for small molecules on silicon and metals, r²SCAN+rVV10's energy from the gas was off by 0.38 eV on average (70% of their mean size), and too low in 16. Against seven measured activation energies of eliminations from silanes, halodisilanes and germanes in the gas, r²SCAN+rVV10 with zero-point terms was off by 0.18 eV on average (8%), and missed our mark on the changes between like reactions (0.28 eV off, or about 100% of their mean size). On those molecules ωB97M-V (7%) and CCSD(T) (5%) met our marks. The highest step of one atom's removal didn't predict the measured activation energies of eight whole etches of Si and SiO₂, and missed our mark. Three of those, all by halogens or their atoms, had a stage for which no path to a stable product was found, and the other five were off by 0.8 eV on average (about 80%). These checks, and any counts of repeated searches, are from calculations in our DFT code, another code. The quickest 26 of 28 steps that were searched afresh in both codes had the same sort of outcome, though in one a search found only a part of the path. Their r²SCAN+rVV10 barriers and other energies differed by a mean 0.018 eV (under 2%), and by at most 0.05 eV but for two reaction energies (0.13 and 0.28 eV), whose searches probably found different products. The other 2 weren't compared. RPBE has no dispersion term, so can put a state that dispersion binds, as it does a large adsorbed molecule, far too high. The methods' agreement is therefore also counted without it. A value “on a cluster” is a hybrid's on the slab, corrected to the named method on a cluster that is cut from it, and so isn't independent of that hybrid's."], "members": [{"member": "HF", "note": "Its own record lists a doubt.", "r²SCAN+rVV10": 0.83, "HSE06-D3(BJ)": 0.92, "rev-vdW-DF2": 0.77, "RPBE": 1.18, "ωB97M-V on a cluster": 0.89}, {"member": "H₂O", "note": "Its own record lists a doubt.", "r²SCAN+rVV10": 1.12, "HSE06-D3(BJ)": 1.21, "rev-vdW-DF2": 1.08, "RPBE": 1.41, "ωB97M-V on a cluster": 1.18}], "agreement": {"margin": 0.03, "all methods but RPBE and ωB97M-V on a cluster": {"on_each_member's_sign": {"agree": 2, "disagree": 0}, "on_each_pair's_order": {"agree": 1, "disagree": 0}}, "all methods": {"on_each_member's_sign": {"agree": 2, "disagree": 0}, "on_each_pair's_order": {"agree": 1, "disagree": 0}}, "HSE06-D3(BJ) against r²SCAN+rVV10": {"on_each_member's_sign": {"agree": 2, "disagree": 0}, "on_each_pair's_order": {"agree": 1, "disagree": 0}, "mean_difference": 0.09, "mean_absolute_difference_as_percent_of_the_mean_size": 9.2, "mean_absolute_difference_in_changes_between_members_as_percent_of_their_mean_size": 0.0}, "rev-vdW-DF2 against r²SCAN+rVV10": {"on_each_member's_sign": {"agree": 2, "disagree": 0}, "on_each_pair's_order": {"agree": 1, "disagree": 0}, "mean_difference": -0.05, "mean_absolute_difference_as_percent_of_the_mean_size": 5.1, "mean_absolute_difference_in_changes_between_members_as_percent_of_their_mean_size": 6.9}, "RPBE against r²SCAN+rVV10": {"on_each_member's_sign": {"agree": 2, "disagree": 0}, "on_each_pair's_order": {"agree": 1, "disagree": 0}, "mean_difference": 0.32, "mean_absolute_difference_as_percent_of_the_mean_size": 32.8, "mean_absolute_difference_in_changes_between_members_as_percent_of_their_mean_size": 20.7}, "ωB97M-V on a cluster against r²SCAN+rVV10": {"on_each_member's_sign": {"agree": 2, "disagree": 0}, "on_each_pair's_order": {"agree": 1, "disagree": 0}, "mean_difference": 0.06, "mean_absolute_difference_as_percent_of_the_mean_size": 6.2, "mean_absolute_difference_in_changes_between_members_as_percent_of_their_mean_size": 0.0}}}, {"quantity": "the largest rise on the whole way from the reactants to the products, any desorption included, in eV", "methods_and_checks": ["Plane-wave PAW DFT on slabs in VASP 6.6.1, with no zero-point terms. A learned potential proposed the structures, r²SCAN+rVV10 converged them, and any other method is a single point on those. Where 17 saddles from the same search were set against experiments, mostly for small molecules on silicon and metals, r²SCAN+rVV10's energy from the gas was off by 0.38 eV on average (70% of their mean size), and too low in 16. Against seven measured activation energies of eliminations from silanes, halodisilanes and germanes in the gas, r²SCAN+rVV10 with zero-point terms was off by 0.18 eV on average (8%), and missed our mark on the changes between like reactions (0.28 eV off, or about 100% of their mean size). On those molecules ωB97M-V (7%) and CCSD(T) (5%) met our marks. The highest step of one atom's removal didn't predict the measured activation energies of eight whole etches of Si and SiO₂, and missed our mark. Three of those, all by halogens or their atoms, had a stage for which no path to a stable product was found, and the other five were off by 0.8 eV on average (about 80%). These checks, and any counts of repeated searches, are from calculations in our DFT code, another code. The quickest 26 of 28 steps that were searched afresh in both codes had the same sort of outcome, though in one a search found only a part of the path. Their r²SCAN+rVV10 barriers and other energies differed by a mean 0.018 eV (under 2%), and by at most 0.05 eV but for two reaction energies (0.13 and 0.28 eV), whose searches probably found different products. The other 2 weren't compared. RPBE has no dispersion term, so can put a state that dispersion binds, as it does a large adsorbed molecule, far too high. The methods' agreement is therefore also counted without it. A value “on a cluster” is a hybrid's on the slab, corrected to the named method on a cluster that is cut from it, and so isn't independent of that hybrid's."], "members": [{"member": "HF", "note": "Its own record lists a doubt.", "r²SCAN+rVV10": 0.83, "HSE06-D3(BJ)": 0.92, "rev-vdW-DF2": 0.77, "RPBE": 1.18, "ωB97M-V on a cluster": 0.89}, {"member": "H₂O", "note": "Its own record lists a doubt.", "r²SCAN+rVV10": 1.12, "HSE06-D3(BJ)": 1.21, "rev-vdW-DF2": 1.08, "RPBE": 1.41, "ωB97M-V on a cluster": 1.18}], "agreement": {"margin": 0.03, "all methods but RPBE and ωB97M-V on a cluster": {"on_each_member's_sign": {"agree": 2, "disagree": 0}, "on_each_pair's_order": {"agree": 1, "disagree": 0}}, "all methods": {"on_each_member's_sign": {"agree": 2, "disagree": 0}, "on_each_pair's_order": {"agree": 1, "disagree": 0}}, "HSE06-D3(BJ) against r²SCAN+rVV10": {"on_each_member's_sign": {"agree": 2, "disagree": 0}, "on_each_pair's_order": {"agree": 1, "disagree": 0}, "mean_difference": 0.09, "mean_absolute_difference_as_percent_of_the_mean_size": 9.2, "mean_absolute_difference_in_changes_between_members_as_percent_of_their_mean_size": 0.0}, "rev-vdW-DF2 against r²SCAN+rVV10": {"on_each_member's_sign": {"agree": 2, "disagree": 0}, "on_each_pair's_order": {"agree": 1, "disagree": 0}, "mean_difference": -0.05, "mean_absolute_difference_as_percent_of_the_mean_size": 5.1, "mean_absolute_difference_in_changes_between_members_as_percent_of_their_mean_size": 6.9}, "RPBE against r²SCAN+rVV10": {"on_each_member's_sign": {"agree": 2, "disagree": 0}, "on_each_pair's_order": {"agree": 1, "disagree": 0}, "mean_difference": 0.32, "mean_absolute_difference_as_percent_of_the_mean_size": 32.8, "mean_absolute_difference_in_changes_between_members_as_percent_of_their_mean_size": 20.7}, "ωB97M-V on a cluster against r²SCAN+rVV10": {"on_each_member's_sign": {"agree": 2, "disagree": 0}, "on_each_pair's_order": {"agree": 1, "disagree": 0}, "mean_difference": 0.06, "mean_absolute_difference_as_percent_of_the_mean_size": 6.2, "mean_absolute_difference_in_changes_between_members_as_percent_of_their_mean_size": 0.0}}}, {"quantity": "the saddle's energy from the gas, in eV", "methods_and_checks": ["Plane-wave PAW DFT on slabs in VASP 6.6.1, with no zero-point terms. A learned potential proposed the structures, r²SCAN+rVV10 converged them, and any other method is a single point on those. Where 17 saddles from the same search were set against experiments, mostly for small molecules on silicon and metals, r²SCAN+rVV10's energy from the gas was off by 0.38 eV on average (70% of their mean size), and too low in 16. Against seven measured activation energies of eliminations from silanes, halodisilanes and germanes in the gas, r²SCAN+rVV10 with zero-point terms was off by 0.18 eV on average (8%), and missed our mark on the changes between like reactions (0.28 eV off, or about 100% of their mean size). On those molecules ωB97M-V (7%) and CCSD(T) (5%) met our marks. The highest step of one atom's removal didn't predict the measured activation energies of eight whole etches of Si and SiO₂, and missed our mark. Three of those, all by halogens or their atoms, had a stage for which no path to a stable product was found, and the other five were off by 0.8 eV on average (about 80%). These checks, and any counts of repeated searches, are from calculations in our DFT code, another code. The quickest 26 of 28 steps that were searched afresh in both codes had the same sort of outcome, though in one a search found only a part of the path. Their r²SCAN+rVV10 barriers and other energies differed by a mean 0.018 eV (under 2%), and by at most 0.05 eV but for two reaction energies (0.13 and 0.28 eV), whose searches probably found different products. The other 2 weren't compared. RPBE has no dispersion term, so can put a state that dispersion binds, as it does a large adsorbed molecule, far too high. The methods' agreement is therefore also counted without it. A value “on a cluster” is a hybrid's on the slab, corrected to the named method on a cluster that is cut from it, and so isn't independent of that hybrid's."], "members": [{"member": "HF", "note": "Its own record lists a doubt.", "r²SCAN+rVV10": -0.49, "HSE06-D3(BJ)": -0.27, "rev-vdW-DF2": -0.44, "RPBE": 0.51, "ωB97M-V on a cluster": -0.24}, {"member": "H₂O", "note": "Its own record lists a doubt.", "r²SCAN+rVV10": -0.23, "HSE06-D3(BJ)": -0.05, "rev-vdW-DF2": -0.2, "RPBE": 0.85, "ωB97M-V on a cluster": -0.06}], "agreement": {"margin": 0.03, "all methods but RPBE and ωB97M-V on a cluster": {"on_each_member's_sign": {"agree": 2, "disagree": 0}, "on_each_pair's_order": {"agree": 1, "disagree": 0}}, "all methods": {"on_each_member's_sign": {"agree": 0, "disagree": 2}, "on_each_pair's_order": {"agree": 1, "disagree": 0}}, "HSE06-D3(BJ) against r²SCAN+rVV10": {"on_each_member's_sign": {"agree": 2, "disagree": 0}, "on_each_pair's_order": {"agree": 1, "disagree": 0}, "mean_difference": 0.2, "mean_absolute_difference_as_percent_of_the_mean_size": 55.6, "mean_absolute_difference_in_changes_between_members_as_percent_of_their_mean_size": 15.4}, "rev-vdW-DF2 against r²SCAN+rVV10": {"on_each_member's_sign": {"agree": 2, "disagree": 0}, "on_each_pair's_order": {"agree": 1, "disagree": 0}, "mean_difference": 0.04, "mean_absolute_difference_as_percent_of_the_mean_size": 11.1, "mean_absolute_difference_in_changes_between_members_as_percent_of_their_mean_size": 7.7}, "RPBE against r²SCAN+rVV10": {"on_each_member's_sign": {"agree": 0, "disagree": 2}, "on_each_pair's_order": {"agree": 1, "disagree": 0}, "mean_difference": 1.04, "mean_absolute_difference_as_percent_of_the_mean_size": 288.9, "mean_absolute_difference_in_changes_between_members_as_percent_of_their_mean_size": 30.8}, "ωB97M-V on a cluster against r²SCAN+rVV10": {"on_each_member's_sign": {"agree": 2, "disagree": 0}, "on_each_pair's_order": {"agree": 1, "disagree": 0}, "mean_difference": 0.21, "mean_absolute_difference_as_percent_of_the_mean_size": 58.3, "mean_absolute_difference_in_changes_between_members_as_percent_of_their_mean_size": 30.8}}}, {"quantity": "the adsorption energy, in eV", "methods_and_checks": ["Plane-wave PAW DFT on slabs in VASP 6.6.1, with no zero-point terms. A learned potential proposed the structures, r²SCAN+rVV10 converged them, and any other method is a single point on those. Where 17 saddles from the same search were set against experiments, mostly for small molecules on silicon and metals, r²SCAN+rVV10's energy from the gas was off by 0.38 eV on average (70% of their mean size), and too low in 16. Against seven measured activation energies of eliminations from silanes, halodisilanes and germanes in the gas, r²SCAN+rVV10 with zero-point terms was off by 0.18 eV on average (8%), and missed our mark on the changes between like reactions (0.28 eV off, or about 100% of their mean size). On those molecules ωB97M-V (7%) and CCSD(T) (5%) met our marks. The highest step of one atom's removal didn't predict the measured activation energies of eight whole etches of Si and SiO₂, and missed our mark. Three of those, all by halogens or their atoms, had a stage for which no path to a stable product was found, and the other five were off by 0.8 eV on average (about 80%). These checks, and any counts of repeated searches, are from calculations in our DFT code, another code. The quickest 26 of 28 steps that were searched afresh in both codes had the same sort of outcome, though in one a search found only a part of the path. Their r²SCAN+rVV10 barriers and other energies differed by a mean 0.018 eV (under 2%), and by at most 0.05 eV but for two reaction energies (0.13 and 0.28 eV), whose searches probably found different products. The other 2 weren't compared. RPBE has no dispersion term, so can put a state that dispersion binds, as it does a large adsorbed molecule, far too high. The methods' agreement is therefore also counted without it. A value “on a cluster” is a hybrid's on the slab, corrected to the named method on a cluster that is cut from it, and so isn't independent of that hybrid's."], "members": [{"member": "HF", "note": "Its own record lists a doubt.", "r²SCAN+rVV10": -1.32, "HSE06-D3(BJ)": -1.18, "rev-vdW-DF2": -1.21, "RPBE": -0.57, "ωB97M-V on a cluster": -1.13}, {"member": "H₂O", "note": "Its own record lists a doubt.", "r²SCAN+rVV10": -1.35, "HSE06-D3(BJ)": -1.26, "rev-vdW-DF2": -1.28, "RPBE": -0.56, "ωB97M-V on a cluster": -1.24}], "agreement": {"margin": 0.03, "all methods but RPBE and ωB97M-V on a cluster": {"on_each_member's_sign": {"agree": 2, "disagree": 0}, "on_each_pair's_order": {"agree": 0, "disagree": 0, "too_close_to_tell": 1}}, "all methods": {"on_each_member's_sign": {"agree": 2, "disagree": 0}, "on_each_pair's_order": {"agree": 0, "disagree": 0, "too_close_to_tell": 1}}, "HSE06-D3(BJ) against r²SCAN+rVV10": {"on_each_member's_sign": {"agree": 2, "disagree": 0}, "on_each_pair's_order": {"agree": 0, "disagree": 0, "too_close_to_tell": 1}, "mean_difference": 0.115, "mean_absolute_difference_as_percent_of_the_mean_size": 8.6, "mean_absolute_difference_in_changes_between_members_as_percent_of_their_mean_size": 166.7}, "rev-vdW-DF2 against r²SCAN+rVV10": {"on_each_member's_sign": {"agree": 2, "disagree": 0}, "on_each_pair's_order": {"agree": 0, "disagree": 0, "too_close_to_tell": 1}, "mean_difference": 0.09, "mean_absolute_difference_as_percent_of_the_mean_size": 6.7, "mean_absolute_difference_in_changes_between_members_as_percent_of_their_mean_size": 133.3}, "RPBE against r²SCAN+rVV10": {"on_each_member's_sign": {"agree": 2, "disagree": 0}, "on_each_pair's_order": {"agree": 0, "disagree": 0, "too_close_to_tell": 1}, "mean_difference": 0.77, "mean_absolute_difference_as_percent_of_the_mean_size": 57.7, "mean_absolute_difference_in_changes_between_members_as_percent_of_their_mean_size": 133.3}, "ωB97M-V on a cluster against r²SCAN+rVV10": {"on_each_member's_sign": {"agree": 2, "disagree": 0}, "on_each_pair's_order": {"agree": 0, "disagree": 0, "too_close_to_tell": 1}, "mean_difference": 0.15, "mean_absolute_difference_as_percent_of_the_mean_size": 11.2, "mean_absolute_difference_in_changes_between_members_as_percent_of_their_mean_size": 266.7}}}, {"quantity": "the reaction energy, in eV", "methods_and_checks": ["Plane-wave PAW DFT on slabs in VASP 6.6.1, with no zero-point terms. A learned potential proposed the structures, r²SCAN+rVV10 converged them, and any other method is a single point on those. Where 17 saddles from the same search were set against experiments, mostly for small molecules on silicon and metals, r²SCAN+rVV10's energy from the gas was off by 0.38 eV on average (70% of their mean size), and too low in 16. Against seven measured activation energies of eliminations from silanes, halodisilanes and germanes in the gas, r²SCAN+rVV10 with zero-point terms was off by 0.18 eV on average (8%), and missed our mark on the changes between like reactions (0.28 eV off, or about 100% of their mean size). On those molecules ωB97M-V (7%) and CCSD(T) (5%) met our marks. The highest step of one atom's removal didn't predict the measured activation energies of eight whole etches of Si and SiO₂, and missed our mark. Three of those, all by halogens or their atoms, had a stage for which no path to a stable product was found, and the other five were off by 0.8 eV on average (about 80%). These checks, and any counts of repeated searches, are from calculations in our DFT code, another code. The quickest 26 of 28 steps that were searched afresh in both codes had the same sort of outcome, though in one a search found only a part of the path. Their r²SCAN+rVV10 barriers and other energies differed by a mean 0.018 eV (under 2%), and by at most 0.05 eV but for two reaction energies (0.13 and 0.28 eV), whose searches probably found different products. The other 2 weren't compared. RPBE has no dispersion term, so can put a state that dispersion binds, as it does a large adsorbed molecule, far too high. The methods' agreement is therefore also counted without it. A value “on a cluster” is a hybrid's on the slab, corrected to the named method on a cluster that is cut from it, and so isn't independent of that hybrid's."], "members": [{"member": "HF", "note": "Its own record lists a doubt.", "r²SCAN+rVV10": -1.56, "HSE06-D3(BJ)": -1.37, "rev-vdW-DF2": -1.39, "RPBE": -0.91, "ωB97M-V on a cluster": -1.57}, {"member": "H₂O", "note": "Its own record lists a doubt.", "r²SCAN+rVV10": -1.08, "HSE06-D3(BJ)": -0.93, "rev-vdW-DF2": -0.93, "RPBE": -0.36, "ωB97M-V on a cluster": -1.1}], "agreement": {"margin": 0.03, "all methods but RPBE and ωB97M-V on a cluster": {"on_each_member's_sign": {"agree": 2, "disagree": 0}, "on_each_pair's_order": {"agree": 1, "disagree": 0}}, "all methods": {"on_each_member's_sign": {"agree": 2, "disagree": 0}, "on_each_pair's_order": {"agree": 1, "disagree": 0}}, "HSE06-D3(BJ) against r²SCAN+rVV10": {"on_each_member's_sign": {"agree": 2, "disagree": 0}, "on_each_pair's_order": {"agree": 1, "disagree": 0}, "mean_difference": 0.17, "mean_absolute_difference_as_percent_of_the_mean_size": 12.9, "mean_absolute_difference_in_changes_between_members_as_percent_of_their_mean_size": 8.3}, "rev-vdW-DF2 against r²SCAN+rVV10": {"on_each_member's_sign": {"agree": 2, "disagree": 0}, "on_each_pair's_order": {"agree": 1, "disagree": 0}, "mean_difference": 0.16, "mean_absolute_difference_as_percent_of_the_mean_size": 12.1, "mean_absolute_difference_in_changes_between_members_as_percent_of_their_mean_size": 4.2}, "RPBE against r²SCAN+rVV10": {"on_each_member's_sign": {"agree": 2, "disagree": 0}, "on_each_pair's_order": {"agree": 1, "disagree": 0}, "mean_difference": 0.685, "mean_absolute_difference_as_percent_of_the_mean_size": 51.9, "mean_absolute_difference_in_changes_between_members_as_percent_of_their_mean_size": 14.6}, "ωB97M-V on a cluster against r²SCAN+rVV10": {"on_each_member's_sign": {"agree": 2, "disagree": 0}, "on_each_pair's_order": {"agree": 1, "disagree": 0}, "mean_difference": -0.015, "mean_absolute_difference_as_percent_of_the_mean_size": 1.1, "mean_absolute_difference_in_changes_between_members_as_percent_of_their_mean_size": 2.1}}}]}